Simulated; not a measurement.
{"formula": "Ba2CuTaO6", "space_group": "Fm-3m", "property": "dielectric response", "method": {"name": "r²SCAN finite displacements for the vibrations and the Born charges, by forces and Berry phases, and HSE06 perturbation theory for the electronic permittivity, at 0 K, in its magnetic order and averaged over that order's domains", "program": "dft", "known_error": "In our tests of this method on magnetic insulators in which HSE06 gave a value, most of them with a U, the electronic permittivity was typically 5% from the measured one (12 crystals, whose mean errors reached 10%), and the static one typically 7% (15, many measured at room temperature, whose mean errors reached 21%)."}, "notes": ["Perturbation theory here doesn't take r²SCAN with spin, so the electronic permittivity is HSE06's, on the same structure.", "The indices and the reflectance, at normal incidence, hold well below the gap and above the vibrations, and the polarisability is by Clausius and Mossotti's relation.", "Tensors have x along a and y in the plane of a and b, and a Born tensor is that of the atom at its site's listed position, with a row for each direction of the field.", "The listed frequencies are harmonic, at Γ and transverse, with each degenerate set given once. Stability away from Γ wasn't calculated.", "The values leave out spin–orbit coupling.", "The remaining notes are on the crystal's structure and ground state.", "r²SCAN can choose the wrong magnetic order, or give one to a crystal that really has none."], "caution": "Some of these results are doubtful; see the notes after them.", "structure": {"cell": {"a": 8.064}, "sites": [["Ba", "8c", 0.25, 0.25, 0.25], ["Cu", "4a", 0, 0, 0], ["Ta", "4b", 0.5, 0.5, 0.5], ["O", "24e", 0.253, 0, 0]], "relaxed_in": "r²SCAN", "starting_structure": "a calculated one from the Alexandria database"}, "values": {"static_permittivity": 34.6, "electronic_permittivity": 7.59, "ionic_permittivity": 27.0, "refractive_index": 2.75, "principal_refractive_indices": [2.755, 2.755, 2.755], "birefringence": 0.0, "reflectance_below_the_gap": 0.218, "electronic_polarisability_Å3_per_formula_unit": 21.5, "static_permittivity_tensor": [[34.6, 0, 0], [0, 34.6, 0], [0, 0, 34.6]], "electronic_permittivity_tensor": [[7.59, 0, 0], [0, 7.59, 0], [0, 0, 7.59]], "born_charges_e": [{"site": "Ba", "mean": 2.73}, {"site": "Cu", "mean": 3.81}, {"site": "Ta", "mean": 9.22}, {"site": "O", "mean": -3.08, "tensor": [[-5.73, 0, 0], [0, -1.76, 0], [0, 0, -1.76]]}], "infrared_active_frequencies_cm-1": [145, 247, 253, 493], "permittivity_that_each_adds": [0.93, 14.2, 9.12, 2.74], "other_optical_frequencies_cm-1": [130, 167, 288, 400, 522, 754], "highest_polar_longitudinal_frequency_cm-1": 655}, "ground_state": {"method": "r²SCAN", "program": "dft", "energy_above_hull_meV_per_atom": 36, "magnetic_order": "antiferromagnetic"}, "notes_on_the_results": {"notes": ["Of the 27.0 that the ions add to the mean permittivity, 14.2 comes from the vibration at 247 cm⁻¹ (kinetic energy 53% O and 38% Ta), 9.12 from that at 253 cm⁻¹ (71% Cu and 25% O) and 2.74 from that at 493 cm⁻¹ (99% O). The lowest vibration that adds 0.1 or more is at 145 cm⁻¹ (55% Ba and 28% Ta), and adds 0.93. The polar vibrations' mean frequency, weighted by what each adds and taken over inverse squares, is 250 cm⁻¹.", "The lowest optical vibration's kinetic energy is 100% Ba, and the highest one's 100% O.", "Where the gap without exact exchange is narrow or closed, as it is here, HSE06's electronic permittivity can be far off.", "Whether it has a gap depends on its magnetic state, since it is a metal in at least one other that was tried.", "The structure's symmetry forbids piezoelectricity.", "For comparison, the crystal was relaxed again and calculated wholly in PBEsol, with a U of 7 eV on Cu. Its volume there is 0.8% smaller. Its gap on the k-mesh is then 0.51 eV. That gives a mean electronic permittivity of 21.47 and a static one of 46.8, with the lowest vibration at 122 cm⁻¹. That relaxation, and any run in PBEsol with phonons or Berry phases, count in this record's times, but not in its values.", "The remaining notes are on the crystal's structure and ground state.", "Without a U, the gap in r²SCAN of a compound with moments on an open d shell can be several times too narrow."]}, "run_times": {"this_property": ["r²SCAN finite-difference Γ-point phonons with their ground state (20 atoms, 108 k-points, spin-polarised): 3.3 min on 16 vCPUs (AMD EPYC).", "r²SCAN single point with Berry-phase polarisation, 9 runs (20 atoms, 7×7×7 k-mesh, spin-polarised): 19 to 75 s each on 16 vCPUs (AMD EPYC), summing to 8.0 min.", "HSE06 single point (20 atoms, 32 k-points, spin-polarised): 36 s on 16 vCPUs (AMD EPYC).", "HSE06 DFPT permittivity and Born charges with their ground state (20 atoms, 32 k-points, further k-points of its own for the field's response, spin-polarised): 6.9 min on 32 vCPUs (AMD EPYC).", "PBEsol+U single point, 8 runs (20 atoms, spin-polarised): from 14 s (32 k-points) to 31 s (196 k-points) on 4 vCPUs (AMD EPYC), summing to 3.0 min.", "PBEsol+U search for the lowest filling of the orbitals (20 atoms, 16 k-points, spin-polarised, light settings): 45 s on 4 vCPUs (AMD EPYC).", "PBEsol+U relaxation (20 atoms, 108 k-points, spin-polarised, 5 steps): 23 s on 16 vCPUs (AMD EPYC).", "PBEsol+U single point with band energies, 2 runs (20 atoms, 196 k-points, spin-polarised): 15 s (bands at 33 k-points) and 20 s (bands at 69 k-points) on 16 vCPUs (AMD EPYC).", "PBEsol+U DFPT Γ-point phonons, permittivity and Born charges with their ground state (20 atoms, 196 k-points, further k-points of its own for the field's response, spin-polarised): 5.6 min on 16 vCPUs (AMD EPYC).", "Together these used 8.8 vCPU-hours."]}}